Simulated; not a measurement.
{"formula": "W2C", "space_group": "P-31m", "property": "core-level binding energy in X-ray photoemission", "of": {"line": "W 4f7/2"}, "method": {"name": "HSE06 without the valence electrons' spin–orbit coupling, with a core electron lifted to the Fermi level on one atom in a supercell of 54 atoms, and the valence electrons relaxed (ΔSCF)", "program": "dft", "known_error": "In our tests without moments, this calculation in HSE06 put 15 measured lines of elements past Ti too low by 0.4 to 2.8 eV, so only differences between one element's crystals should be set against measurements."}, "notes": ["The energies are the calculation's own, with no measured line to set their scale. In the supercell, the DFT code's search for a lower state of the electrons was off. Satellites, vibrations and surfaces are left out."], "caution": "The crystal's structure or ground state is in some doubt; see the notes after the results.", "values": {"binding_energy_from_the_fermi_level_eV": 31.69, "counted_from": "the Fermi level"}, "structure": {"cell": {"a": 5.226, "c": 4.744}, "sites": [["W", "6k", 0.3321, 0, 0.2476], ["C", "1a", 0, 0, 0], ["C", "2d", "1/3", "2/3", 0.5]], "relaxed_in": "r²SCAN", "starting_structure": "a calculated one from the Open Quantum Materials Database"}, "ground_state": {"method": "r²SCAN", "program": "dft", "energy_above_hull_meV_per_atom": 127, "magnetic_order": "none"}, "notes_on_the_results": {"notes": ["The same calculation in plain r²SCAN gives 32.27 eV. Part of that difference is the core's own, and alike in all of the element's crystals.", "The remaining notes are on the crystal's structure and ground state.", "Another structure of this formula, one from the Materials Project in space group Pbcn, lies 16 meV per atom below the crystal."]}, "run_times": {"this_property": ["HSE06 single point (9 atoms, 288 k-points): 64 s on 16 vCPUs (AMD EPYC).", "HSE06 ΔSCF core-level binding energy from a ground state and a spin-polarised core-hole run (54 atoms, 48 k-points): 47 min on 32 vCPUs (Intel Xeon).", "r²SCAN single point (9 atoms, 288 k-points): 13 s on 4 vCPUs (AMD EPYC).", "r²SCAN ΔSCF core-level binding energy from a ground state and a spin-polarised core-hole run (54 atoms, 48 k-points): 2.0 min on 16 vCPUs (AMD EPYC).", "Together these used 26 vCPU-hours."]}}